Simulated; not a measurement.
{"formula": "Ca5La", "space_group": "P4/mmm", "property": "optical response and colour of a metal", "method": {"name": "r²SCAN", "program": "dft", "known_error": "In our tests on 21 metals, its reflectance near 633 nm missed the measured one by 4 percentage points in the median, but by 19 to 28 in copper, TiN and AuAl₂, and in an earlier test by 38 in VN."}, "notes": ["The spectrum is that of independent particles, without local fields or spin–orbit coupling. The free electrons' damping isn't calculated, but taken as 0.1 eV. The transitions between bands are smeared by 0.1 eV, and their lifetimes, which would smooth peaks and dips, are left out.", "A reflectance is a flat surface's at normal incidence, and the colour is that of its mirror reflection in daylight. They and ε are means over polarisations. The film is free-standing and has that mean ε, and the sunlight is AM1.5G. The sphere is far smaller than the wavelength, and a value for a range is a mean over photon energy.", "These are the figures of the magnetic order that is given, and can change much with that order. The plasma energy and colour can be far off if the moments are false. r²SCAN misplaces the f levels of La, so the transitions from or to them are unreliable.", "The lowest plasmon is taken as the first energy at which ε₁ rises through zero with an ε₂ under 2, or under 5 if that zero is sharp. The strongest peak of energy loss can lie far higher.", "The remaining notes are on the crystal's structure and ground state.", "r²SCAN can give a metal moments that are too large, or that the real one lacks, and can choose the wrong order."], "caution": "The crystal's structure or ground state is in some doubt; see the notes after the results.", "values": {"unscreened_plasma_energy_of_free_electrons_eV": 2.5, "least_unscreened_plasma_energy_over_polarisations_eV": 2.01, "polarisation_of_plasmon_and_onset": "across c", "lowest_plasmon_eV": 4.28, "interband_onset_eV": null, "width_of_clear_window_above_plasmon_eV": 0.0, "reflectance_percent": {"450 nm": 59, "550 nm": 68, "633 nm": 72, "650 nm": 72}, "permittivity_at_633_nm": {"ε1": -9.5, "ε2": 6.6}, "interband_ε2": {"0.5 eV": 90, "0.75 eV": 38, "1 eV": 24, "1.25 eV": 19, "1.5 eV": 13, "2 eV": 6.0, "3 eV": 2.6, "5 eV": 2.2}, "plasmonic_quality_−ε1/ε2_at_633_nm": 1.4, "colour_CIELAB": {"L*": 86, "a*": 0, "b*": 7, "C*": 8}, "sunlight_absorbed_by_an_opaque_piece_percent": 31, "daylight_through_a_10_nm_film_percent": 55, "width_of_hyperbolic_range_eV": 0.0, "absorption_of_a_small_sphere_in_water_um2_per_um3": {"400 to 700 nm": 61, "700 to 1350 nm": 6.3}, "mean_interband_ε2_from_800_to_2500_nm": 31}, "structure": {"cell": {"a": 3.956, "c": 16.32}, "sites": [["Ca", "1a", 0, 0, 0], ["Ca", "2g", 0, 0, 0.3377], ["Ca", "2h", 0.5, 0.5, 0.1694], ["La", "1d", 0.5, 0.5, 0.5]], "relaxed_in": "r²SCAN", "starting_structure": "a calculated one from the Alexandria database"}, "ground_state": {"method": "r²SCAN", "program": "dft", "energy_above_hull_meV_per_atom": 34, "magnetic_order": "ferromagnetic"}, "notes_on_the_results": {"notes": ["The free electrons' plasma energy is 2.50 eV (2.7 across c and 2.0 along c). The plasmon is given for light polarised across c, where the crystal conducts best. With the transitions between bands, the lowest plasmon lies at 4.28 eV, where that polarisation's ε₁ rises through zero and ε₂, with the free electrons' part, is 1.3. By axis, the lowest plasmons are: 4.28 eV across c and 4.32 eV along c.", "Up to 8 eV, the mean ε₂ of the transitions between bands has a local peak of 4.2 at 5.8 eV. For light polarised across c, the ε₂ of the transitions between bands is already over 1 at 0.3 eV, the lowest energy that is looked at, so no onset is given. It is over 1 at the plasmon, so no clear window, in which it would stay under 1, opens there.", "At 633 nm, depending on the polarisation, it reflects 70% across c and 75% along c, a contrast of 4 points by the unrounded values.", "Between 0.5 and 5 eV, a small sphere of it in water absorbs with its most prominent peak at 3.68 eV, where its cross-section for each volume is 117 μm² per μm³ and ε is −2.0 + 2.2i for the polarisation that absorbs most. The sphere's plasmon needs ε₁ near −3.5 and a small ε₂.", "From 4.62 eV to 4.77 eV, ε₁ is negative for one polarisation and positive for another. But to count as hyperbolic it has to be larger in size than ε₂ in both, and no such range is 0.05 eV wide. Within that stretch it comes nearest at 4.68 eV, where ε is 0.39 + 2.0i across c and −0.14 + 2.2i along c.", "The remaining notes are on the crystal's structure and ground state.", "Another structure of this formula, one from Alexandria in space group P-6m2, lies 29 meV per atom below the crystal."]}, "run_times": {"this_property": ["r²SCAN single point with independent-particle optics (6 atoms, 512 k-points, 128-point k-mesh for the optics, 136 bands, k·p interpolation between the k-points, spin-polarised): 3.4 min on 4 vCPUs (Intel Xeon)."]}}